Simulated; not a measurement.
{"formula": "BaSr2Hf2O7", "space_group": "I4/mmm", "property": "refractive index and optical absorption", "method": {"name": "r²SCAN by independent particles, moved to HSE06's gap, without excitons, local fields, phonons or spin–orbit coupling", "program": "dft", "known_error": "In our tests on 54 crystals with direct gaps over 1.2 eV, it missed the refractive index measured below the gap by 3% on average, while Abbe numbers were about a quarter too high, and absorption near the edge was often only half the measured."}, "notes": ["The remaining notes are on the crystal's structure and ground state.", "The gap in r²SCAN is typically 20 to 30% too narrow, by our tests."], "caution": "Some of these results are doubtful; see the notes after them.", "structure": {"cell": {"a": 4.137, "c": 21.031}, "sites": [["Ba", "2a", 0, 0, 0], ["Sr", "4e", 0, 0, 0.1869], ["Hf", "4e", 0, 0, 0.3986], ["O", "2b", 0, 0, 0.5], ["O", "4e", 0, 0, 0.301], ["O", "8g", 0, 0.5, 0.1008]], "relaxed_in": "r²SCAN", "starting_structure": "a calculated one, made by putting other elements into a structure from the Materials Project or the Crystallography Open Database and relaxing it with the learned potential PET-OMat"}, "values": {"refractive_index_at_long_wavelengths": 1.94, "electronic_permittivity": 3.76, "refractive_index_at_589_nm": 1.97, "refractive_index_at_589_nm_by_polarisation": {"across c": 1.96, "along c": 1.99}, "birefringence_at_long_wavelengths": 0.022, "birefringence_at_589_nm": 0.023, "abbe_number": 42, "onset_of_direct_absorption_at_1_per_μm_eV": 5.87, "onset_above_band_gap_eV": 0.71, "onset_of_direct_absorption_at_10_per_μm_eV": 6.15, "direct_absorption_at_589_nm_per_μm": 0, "efficiency_of_an_ideal_solar_cell_0.5_μm_thick_by_direct_absorption_percent": 0.0}, "ground_state": {"method": "r²SCAN", "program": "dft", "energy_above_hull_meV_per_atom": 12, "magnetic_order": "none"}, "notes_on_the_results": {"notes": ["Every transition is moved up by 1.05 eV, which makes the least direct gap 5.36 eV, as in HSE06. The band gap in HSE06 is 5.16 eV, and without phonons nothing is absorbed between the two.", "The transition across r²SCAN's least direct gap, at Γ, is forbidden or nearly so: its Kane energy 2|p|²/m is under 0.01 eV. The first transition at that point whose mean Kane energy is 1 eV or more lies 0.59 eV higher.", "Direct absorption that is under 1 per μm, but can still matter in a thick piece, begins at the least direct gap of 5.36 eV.", "The polarisations' onsets lie close together: their spread, from where one reaches 1 per μm to where all do, is 0.08 eV.", "Up to 12 eV, the mean ε₂, smoothed, has peaks of 5.5 at 8.1 eV and 4.1 at 9.9 eV.", "Spin–orbit coupling, which is left out, narrows the least direct gap by 0.07 eV, and may move the onsets by as much.", "The onsets share the error of HSE06's gap. In our tests on crystals other than halides to which it gave 4 to 6 eV, HSE06 missed 14 measured band gaps by 0.4 eV on average, nearly always too narrow, and 28 edges of absorption by as much, either way."]}, "run_times": {"this_property": ["HSE06 single point with band energies (12 atoms, 25 k-points, bands at 4 k-points): 14 s on 16 vCPUs (AMD EPYC).", "r²SCAN single point with independent-particle optics, 2 runs (12 atoms, 100 k-points): 17 s (1 k-point for the optics, 47 empty bands) and 4.2 min (64 empty bands) on 4 vCPUs (AMD EPYC).", "Together these used 22 vCPU-minutes."]}}